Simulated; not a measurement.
{"formula": "BaCu2S2", "space_group": "Pnma", "property": "electronic permittivity and Born charges", "method": {"name": "HSE06 perturbation theory, with the ions held, on the structure from r²SCAN", "program": "dft", "known_error": "In our tests of HSE06 on 19 crystals without moments, the electronic permittivity was typically 2% from the measured one, and at worst 35% too low."}, "notes": ["Those differ slightly, which adds to the error of any difference between the runs, and can by itself fail a check.", "The structure's stability wasn't tested in HSE06.", "The remaining notes are on the crystal's structure and ground state.", "A real form can lie above another if it is made at high pressure or temperature. DFT can also misrank two forms, as r²SCAN puts rutile above anatase, and hcp Co above bcc.", "r²SCAN puts Cu's and Ag's filled d levels too high, so such a compound's gap is typically 0.6 to 1.1 eV too narrow, and can close."], "caution": "Some of these results are doubtful; see the notes after them.", "structure": {"cell": {"a": 9.238, "b": 4.026, "c": 10.356}, "sites": [["Ba", "4c", 0.2394, 0.25, 0.1759], ["Cu", "4c", 0.0567, 0.25, 0.8858], ["Cu", "4c", 0.0828, 0.25, 0.4561], ["S", "4c", 0.3433, 0.25, 0.4586], ["S", "4c", 0.4814, 0.25, 0.8332]], "relaxed_in": "r²SCAN", "starting_structure": "a measured one from the Crystallography Open Database"}, "values": {"electronic_permittivity": null, "refractive_index": null, "principal_refractive_indices": null, "birefringence": null, "reflectance_below_the_gap": null, "electronic_polarisability_Å3_per_formula_unit": null, "electronic_permittivity_tensor": null, "born_charges_e": null}, "ground_state": {"method": "r²SCAN", "program": "dft", "energy_above_hull_meV_per_atom": 9, "magnetic_order": "none"}, "notes_on_the_results": {"notes": ["The numbers that follow are only as calculated, and are too unsure to count as results. The response to a field didn't converge with the k-points of our usual mesh, and a run on a finer one gave no result.", "Electronic permittivity ε∞, with the ions held: 6.41 along a, 6.59 along b and 7.25 along c, with a mean of 6.75. Well below the gap and above the vibrations, the mean gives a refractive index of 2.598, and the birefringence is 0.161.", "Born charges in e, as means over directions: Ba +2.93 (principal values +2.63, +2.89 and +3.28), Cu1 +0.82 (principal values +0.57, +0.83 and +1.05), Cu2 +0.86 (principal values +0.66, +0.90 and +1.02), S1 −2.30 (principal values −2.63, −2.23 and −2.06), S2 −2.31 (principal values −2.50, −2.42 and −2.01).", "Where the gap without exact exchange is narrow or closed, as it is here, HSE06's electronic permittivity can be far off.", "The remaining notes are on the crystal's structure and ground state.", "The crystal lies 9 meV per atom above another structure of this formula, one from our own calculations in space group P2_1/c."]}, "run_times": {"this_property": ["HSE06 single point (20 atoms, 24 k-points): 28 s on 16 vCPUs (AMD EPYC).", "HSE06 DFPT permittivity and Born charges with their ground state (20 atoms, 24 k-points): 24 min on 32 vCPUs (AMD EPYC).", "r²SCAN DFPT permittivity and Born charges with their ground state (20 atoms, 24 k-points): 2.8 min on 16 vCPUs (AMD EPYC).", "r²SCAN DFPT permittivity and Born charges with their ground state (20 atoms, 72 k-points, 200-point k-mesh for the density and further k-points of its own for the field's response): 7 s on one H100 GPU.", "HSE06 DFPT permittivity and Born charges with their ground state, unfinished (20 atoms, 108 k-points): 10 h on 32 vCPUs (AMD EPYC).", "Together these used 334 vCPU-hours and 7 s of an H100."]}}